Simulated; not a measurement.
{"formula": "Ba6N3HCl2", "space_group": "P-3m1", "property": "spin–orbit splittings at the band edges", "method": {"name": "r²SCAN with spin–orbit coupling", "program": "dft", "known_error": "In our tests on 11 semiconductors with no atom heavier than tellurium, r²SCAN's split-off energies were typically 5% under the measured ones (in Carrier and Wei, arXiv:cond-mat/0403409), while its gaps are usually too narrow, and its spin splittings have had only one test against measurement (Sakano et al., arXiv:1205.3005)."}, "notes": ["The bands, and so the gap, were made self-consistent with spin–orbit coupling, with no atom moved.", "The crystal has an inversion, which with time reversal keeps every level twofold, so no band's spins are split.", "The remaining notes are on the crystal's structure and ground state.", "The gap in r²SCAN+rVV10 is typically 20 to 30% too narrow, by our tests."], "structure": {"cell": {"a": 4.046, "c": 22.015}, "sites": [["Ba", "2c", 0, 0, 0.2792], ["Ba", "2d", "1/3", "2/3", 0.0672], ["Ba", "2d", "1/3", "2/3", 0.5861], ["N", "1a", 0, 0, 0], ["N", "2d", "1/3", "2/3", 0.346], ["H", "1b", 0, 0, 0.5], ["Cl", "2d", "1/3", "2/3", 0.8268]], "relaxed_in": "r²SCAN+rVV10", "starting_structure": "a calculated one, made by putting other elements into a structure from the Materials Project or the Crystallography Open Database and relaxing it with the learned potential PET-OMat"}, "values": {"r²SCAN_gap_without_the_coupling_eV": 1.25, "r²SCAN_gap_with_the_coupling_eV": 1.24, "valence_top_at": "L", "conduction_bottom_at": "M", "valence_spin_splitting_meV": 0, "valence_spin_splitting_coefficient_α_eV_Å": 0, "conduction_spin_splitting_meV": 0, "conduction_spin_splitting_coefficient_α_eV_Å": 0}, "ground_state": {"method": "r²SCAN+rVV10", "program": "dft", "energy_above_hull_meV_per_atom": 7, "magnetic_order": "none"}, "notes_on_the_results": {"notes": ["Without the coupling, neither edge is a threefold level that lies clear of the other bands, so no split-off energy is given."]}, "run_times": {"this_property": ["r²SCAN single point, 2 runs (12 atoms): 7 s (36 k-points) and 7 s (162 k-points) on 4 vCPUs.", "r²SCAN single point with band energies, 3 runs (12 atoms, 36 k-points): from 5 s (bands at 14 k-points) to 18 s (bands at 34 k-points) on 4 vCPUs, summing to 39 s.", "r²SCAN+SOC single point with band energies (12 atoms, 36 k-points, with a search for the band edges over many further k-points): 7 s on 16 vCPUs (Intel Xeon).", "Together these used 5.4 vCPU-minutes."]}}